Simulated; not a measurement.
{"step": "Al(CH3CH(CH2)CH3)Cl* → Al(CH3CH(CH2)CH3)* + Cl*", "abbreviations": {"CH3CH(CH2)CH3": "isobutyl, C4H9"}, "face": "D0₂₃-ZrAl₃(110)", "about": "Part of a network of reactions for the thermal atomic layer deposition of ZrAl3 on itself. The slab was cut from the crystal at rev-vdW-DF2's lattice (a = 4.007, c = 17.296 Å), and is 8.6 Å thick, with its lowest 57% of atoms held and Al outermost. In rev-vdW-DF2 it had the lowest surface energy of 26 endings of 5 low-index faces that aren't polar, each in its smallest cell, at chemical potentials midway between those of the film's equilibria with its two neighbouring solids. In rev-vdW-DF2's tests of this slab with Cl, CO and an adatom, a finer k-mesh than the energies' moved an energy of adsorption by up to 0.03 eV (1.9%), a wider cell (where the site was the same) by 0.01 eV (0.7%), and more held layers by 0.05 eV (3.6%), where the percentages are of those energies' mean size. The film is taken to be this form of the crystal, though it may grow in another, or be amorphous.", "method": "Plane-wave PAW DFT in our DFT code. rev-vdW-DF2 made the structures and vibrations, from starts that learned potentials proposed, and r²SCAN+rVV10, optB88-vdW and RPBE are single points on those structures. optB88-vdW is close kin to rev-vdW-DF2, so their agreement shows little, and RPBE has no dispersion, so it binds large fragments too weakly. A star marks what is adsorbed. Each fragment is alone in its cell on a clean face, where a film that grows is crowded and rough. Energies are electronic, with no zero-point energy unless they say so. The slab is Al66Zr18, with its lowest 48 atoms held, in a cell of 1.47 nm² by 27.5 Å, with a dipole correction. Its k-mesh is 2×2 shifted for structures and 3×3 shifted for energies, which are extrapolated from a Gaussian smearing of 0.2 eV. Each energy had a search for lower electronic states. rev-vdW-DF2's also tested for a magnet, and the other methods have spin only where it found one. Wavenumbers are with the slab held still, so by the reduced mass the stretch of a bond to one of its atoms is too low, by up to about half where that atom is much the lighter. Reactants and products are each at their lowest found, and apart, from runs that aren't among those timed here. Atoms count as bonded within 1.22 times the sum of their covalent radii plus 0.1 Å, and hollows of different stacking aren't told apart.", "search": "The learned potential PET-MAD began 18 scans and 40 guesses with the bonds half made, and refined the lowest, which it also tried at 24 other places. Another learned potential climbed from 32 copies of the lowest tops. DFT tried 3 of the lowest paths, and a lower one may exist. Moves between sites and conformers are taken to be faster than the step. One calculator jumped between all these structures, which is the likely cause of any warning on its trajectory's energy.", "known_errors": ["Against 15 barriers of small molecules on Ru, Rh, Ir and NiAl, derived from measurements (three are those of functionals that match molecular beams, one of them RPBE), the mean absolute error was 0.41 eV (46% of the mean size) in rev-vdW-DF2, 0.50 (55%) in r²SCAN+rVV10, 0.35 (39%) in optB88-vdW and 0.16 (18%) in RPBE. On average rev-vdW-DF2 put the 7 from the gas 0.56 eV (77%) too low, the 5 splittings on the surface 0.29 eV (31%) too low and the 3 recombinations 0.28 eV (22%) too high. In rev-vdW-DF2, 29 differences between them of over 0.2 eV (0.87 on average) were 58% off, and 86% had the right sign. So rev-vdW-DF2 missed our pass mark (0.2 eV and 25%, with differences under 50% off and 85% right in sign). RPBE met it. Trends between faces are barely tested. No measured case had a halogen, a precursor or a large ligand, or was on Mo or a silicide.", "In all 26 whole reactions that were checked against tabulated enthalpies (of metal halides, carbonyls and RuO₄), all four methods put the way from the gaseous precursor to the film too far uphill, by a mean 1.6 to 1.9 eV a molecule (47% to 57% of the mean size). Their spread doesn't show this error, and how it's shared among the steps is unknown.", "A random 162 steps were searched again on PET-MAD alone, about three times as hard and from another seed. In rev-vdW-DF2 its top was over 0.1 eV lower (about 14% of a typical barrier) in 24, and that much higher in 11. Only 10 of the lower ones were converged saddles that lead to the products, and those were at most 0.5 eV lower.", "As a test of the program alone, VASP made r²SCAN+rVV10 single points on the same structures for 1099 steps of smaller fragments without spin. Its barriers differed from our DFT code's by a mean 0.004 eV (0.6% of their mean size), and by at most 0.03."], "outcome": "The top is a saddle that was converged on DFT's forces, with a negative curvature along its mode. DFT relaxations from its two sides gave the structures before and after it. Those could stop at 0.05 eV/Å, so either may be a shelf and no true minimum.", "top_above_the_reactants_eV": {"rev-vdW-DF2": 0.13, "r²SCAN+rVV10": 0.15, "optB88-vdW": 0.13, "RPBE": 0.12, "range": "0.03 eV, 23% of their mean size (0.02 eV without RPBE)"}, "reaction_energy_eV": {"rev-vdW-DF2": 0.03, "r²SCAN+rVV10": 0.03, "optB88-vdW": 0.06, "RPBE": -0.04, "range": "0.10 eV, of values near zero (0.03 eV without RPBE)", "signs": "differ, but only by RPBE's"}, "rates": {"about": "By transition-state theory, at kT/h over the highest in free energy of the top and the two sides, with no tunnelling, diffusion or count of equivalent paths. Where two fragments meet, a constant is per site, and is to be multiplied by both coverages. The adsorbate's atoms vibrate harmonically on a rigid slab, with imaginary modes and those under 50 cm⁻¹ raised to that, which understates the entropy of what is loosely bound.", "°C": [200, 300, 400], "forward": {"rev-vdW-DF2_zero_point_change_to_the_top_eV": 0.0, "rev-vdW-DF2_prefactor_over_the_top_at_300_°C_per_s": "3.5e+12", "log10_rate_constant_per_s": {"rev-vdW-DF2": [11.1, 11.4, 11.6], "r²SCAN+rVV10": [10.9, 11.2, 11.4], "optB88-vdW": [11.2, 11.4, 11.6], "RPBE": [11.3, 11.5, 11.7], "range": [0.4, 0.3, 0.3], "range_without_RPBE": [0.3, 0.2, 0.2]}}, "backward": {"rev-vdW-DF2_zero_point_change_to_the_top_eV": -0.01, "rev-vdW-DF2_prefactor_over_the_top_at_300_°C_per_s": "3.5e+12", "log10_rate_constant_per_s": {"rev-vdW-DF2": [11.5, 11.7, 11.8], "r²SCAN+rVV10": [11.4, 11.6, 11.7], "optB88-vdW": [11.9, 12.0, 12.1], "RPBE": [10.9, 11.2, 11.4], "range": [1.0, 0.8, 0.7], "range_without_RPBE": [0.5, 0.4, 0.4]}}}, "in_rev-vdW-DF2": {"apart": {"Al(CH3CH(CH2)CH3)Cl*": "Al to 4 Al and 1 Zr; Cl to 1 Al", "Al(CH3CH(CH2)CH3)*": "Al to 4 Al and 1 Zr", "Cl*": "Cl to 2 Al"}, "along_the_path": {"before": {"eV_against_the_top_on_the_structures_mesh": -0.08, "parting_Al1–Cl15_Å": 2.44, "bonded": "Al to 4 Al and 1 Zr; Cl to 1 Al"}, "top": {"eV_against_the_top_on_the_structures_mesh": 0.0, "parting_Al1–Cl15_Å": 3.19, "bonded": "Al to 4 Al and 1 Zr; Cl to 1 Al"}, "after": {"eV_against_the_top_on_the_structures_mesh": -0.14, "parting_Al1–Cl15_Å": 3.93, "bonded": "Al to 4 Al and 1 Zr; Cl to 2 Al"}}, "at_the_top": {"bonds_to_the_slab_Å": {"Al1–Zr(s)": [2.71], "Al1–Al(s)": [2.88, 2.9, 3.0, 3.1], "Cl15–Al(s)": [2.24]}, "own_bonds_Å": {"Al1–C2": 1.98, "C2–C5": 1.54, "C5–C7": 1.53, "C5–C11": 1.53}, "bader_charge_e": -0.82, "bader_charges_e": {"Al1": 0.71, "C2": -0.69, "C5": 0.09, "C7": 0.01, "C11": 0.02, "Cl15": -0.84}, "work_function_eV": {"clean": 4.21, "with_it": 4.23}, "d_band_centre_of_the_bonded_atoms_when_clean_eV": 1.24, "largest_move_of_a_slab_atom_Å": 0.15, "wavenumbers_cm-1": "42i 34 47 52 63 76 101 128 169 218 239 262 269 343 364 481 580 640 785 892 938 943 997 1002 1147 1158 1179 1283 1312 1345 1361 1383 1418 1431 1435 1448 2870 2879 2894 2903 2952 2965 2972 2998 3011", "structure_Å": "Al1 0.00 0.00 1.21; C2 -0.09 -0.56 3.12; H3 -0.55 0.29 3.65; H4 -0.82 -1.39 3.16; C5 1.22 -0.96 3.82; H6 0.99 -1.13 4.89; C7 1.79 -2.28 3.27; H8 1.04 -3.09 3.30; H9 2.11 -2.16 2.22; H10 2.67 -2.60 3.84; C11 2.27 0.15 3.75; H12 1.88 1.10 4.15; H13 2.56 0.34 2.70; H14 3.18 -0.12 4.29; Cl15 0.09 3.02 2.25; Zr(s) 0.05 0.29 -1.48; Al(s) -0.53 2.74 0.11; Al(s) -2.51 0.77 0.03; Al(s) 2.68 -0.24 -0.32; Al(s) 0.65 -2.36 -0.34"}}, "run_times": ["a search for a fragment's poses with the learned potential PET-MAD (99 atoms): 911 s on 16 vCPUs (AMD EPYC).", "a search for a step's saddles with the learned potential PET-MAD (99 atoms): 764 s on 16 vCPUs (Intel Xeon).", "rev-vdW-DF2 search for a saddle and its ends in our DFT code, with the learned potential PET-MAD choosing the steps (99 atoms): 801 s on 16 vCPUs (Intel Xeon).", "rev-vdW-DF2 relaxation of a slab in our DFT code (84 atoms): 34 s on 16 vCPUs (Intel Xeon).", "rev-vdW-DF2 single point on a slab in our DFT code, with a search for lower electronic states, 3 runs (84 to 99 atoms): 20 to 368 s each on 16 vCPUs (AMD EPYC, Intel Xeon).", "r²SCAN+rVV10 single point on a slab in our DFT code, with a search for lower electronic states, 2 runs (84 to 99 atoms): 112 to 134 s each on 16 vCPUs (AMD EPYC).", "optB88-vdW single point on a slab in our DFT code, with a search for lower electronic states, 2 runs (84 to 99 atoms): 71 to 100 s each on 16 vCPUs (AMD EPYC, Intel Xeon).", "RPBE single point on a slab in our DFT code, with a search for lower electronic states, 2 runs (84 to 99 atoms): 30 to 76 s each on 16 vCPUs (AMD EPYC, Intel Xeon).", "searches for saddles and their ends with a learned potential, and not DFT (99 atoms): 16 s on one shared H100.", "rev-vdW-DF2 force constants of an adsorbate by finite differences in our DFT code, 3 runs (99 atoms): 696 to 1,035 s each on 16 vCPUs (Intel Xeon)."]}